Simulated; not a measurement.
{"formula": "Sn2P2S6", "space_group": "Pc", "property": "Mössbauer parameters", "of": {"nucleus": "119Sn"}, "method": {"name": "r²SCAN", "program": "dft", "known_error": "In our tests its isomer shifts missed 27 measured ones by 0.12 mm/s on average, and its splittings were typically a quarter off, and too large for tin(II)."}, "notes": ["The parameters are for atoms at rest. The splitting has the sign of eQVzz, for the excited nucleus's tabulated quadrupole moment Q of −132 mb (Stone, IAEA, INDC(NDS)-0833, 2021). A site's number counts its element's sites in the structure's order.", "The isomer shift is against CaSnO₃ or SnO₂, from the density at the nucleus by a straight line that is fitted to measured shifts. How well it ranks similar crystals hasn't been tested.", "Spin–orbit coupling is left out, which can move the gradients at and beside Sn. In our tests it moved some heavy elements' by next to nothing, and Bi's in Bi₂Se₃ by over half.", "The remaining notes are on the crystal's structure and ground state.", "The gap in r²SCAN is typically 20 to 30% too narrow, by our tests."], "caution": "The crystal's structure or ground state is in some doubt; see the notes after the results.", "structure": {"cell": {"a": 6.602, "b": 7.577, "c": 11.882, "beta": 123.88}, "sites": [["Sn", "2a", 0, 0.1042, 0], ["Sn", "2a", 0.4597, 0.3623, 0.5173], ["P", "2a", 0.0798, 0.3627, 0.6413], ["P", "2a", 0.3288, 0.1435, 0.7708], ["S", "2a", 0.101, 0.0527, 0.2494], ["S", "2a", 0.3119, 0.4507, 0.1522], ["S", "2a", 0.4886, 0.0681, 0.6722], ["S", "2a", 0.5568, 0.231, 0.9612], ["S", "2a", 0.8573, 0.2512, 0.4561], ["S", "2a", 0.9048, 0.4525, 0.726]], "relaxed_in": "r²SCAN", "starting_structure": "a measured one from the Crystallography Open Database"}, "values": {"sites": {"Sn1": {"isomer_shift_mm_per_s": 3.79, "quadrupole_splitting_mm_per_s": 0.91, "Vzz_1e21_V_per_m2": -10.8, "asymmetry": 0.29, "Vzz_axis": "at 18° to its shortest bond (to S)"}, "Sn2": {"isomer_shift_mm_per_s": 3.76, "quadrupole_splitting_mm_per_s": 1.05, "Vzz_1e21_V_per_m2": -12.0, "asymmetry": 0.6, "Vzz_axis": "at 42° to its shortest bond (to S)"}}, "mean_isomer_shift_mm_per_s": 3.77}, "ground_state": {"method": "r²SCAN", "program": "dft", "energy_above_hull_meV_per_atom": 0, "magnetic_order": "none"}, "notes_on_the_results": {"notes": ["By Löwdin's projections, Sn1's valence shell holds 1.91 s and 1.56 p electrons, of which the p orbital along the axis of Vzz holds 0.58 electrons, and the two across it 0.49 each on average; Sn2's valence shell holds 1.90 s and 1.56 p electrons, of which the p orbital along the axis of Vzz holds 0.61 electrons, and the two across it 0.48 each on average. These counts move charge from anions to cations, so they compare only between sites with like neighbours, and to about 0.03 electron. So small an imbalance says little about the gradient. In a few test crystals an s electron was worth about +3.6 mm/s of shift, and a p electron −0.4.", "The remaining notes are on the crystal's structure and ground state.", "Its volume ends 8% larger than in the measured structure from which it began, which is beyond the usual error."]}, "run_times": {"this_property": ["r²SCAN single point with electric field gradients (20 atoms, 72 k-points): 34 s on 16 vCPUs (Intel Xeon).", "r²SCAN single point (20 atoms, 72 k-points): 12 s on 16 vCPUs (AMD EPYC).", "Together these used 12 vCPU-minutes."]}}